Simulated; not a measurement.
{"formula": "Cs2CeCl6", "space_group": "P-3m1", "property": "orbital make-up of the electronic states", "method": {"name": "r²SCAN+rVV10, with Löwdin's projections of the states", "program": "our DFT code", "known_error": "In our tests on 61 crystals, our DFT code and VASP agreed within 0.05 eV on a centre and 1 point on a share nine times in ten, but another choice of orbitals often changes a share by 10 to 60% of itself, and typically moves a centre by 0.1 eV, or by 0.3 for an early metal's d and 0.7 for a metal's p."}, "notes": ["Our DFT code projects the states on free atoms' orbitals, made orthogonal by Löwdin's method, and our own script averages over energy, so counts and shares are approximate.", "A shell's centre is the mean energy of the middle 80% of its filled states, over all its element's atoms, and its marks are the means around their 10% and 90% points. Its count includes its share of the bonds, so a formally empty shell has one too.", "Energies are from the valence-band top, and states are counted down to −12 eV, or −17 for Cs 5p, Ce 5d and Cl 3p. A shell may have gaps between its marks, so its centre is a mean and needn't be a level. Weight in a distant band can pull a mark far out, and the centre too.", "The shares of the highest filled and the lowest empty state are means over any states that are degenerate with them. Those within 0.3 eV can differ, since a flatter band nearby can outweigh that state.", "The rest of the states lies in shells that aren't named, such as most elements' outer s, or in no orbital, as between the atoms. Most metals' empty p shells aren't projected on, so their neighbours' counts and shares take in part of that weight.", "The empty d shell of Cs isn't projected on, so the other atoms' shares take in part of that weight.", "The d shell of Ce is wide enough to take in part of the neighbours' states, so its weight in the filled states can be too high.", "These states are calculated without spin–orbit coupling, which would split Ce 4f and Cs 5p.", "The remaining notes are on the crystal's structure and ground state.", "The gap of a halide in r²SCAN+rVV10 is typically 25 to 35% too narrow, by our tests."], "structure": {"cell": {"a": 7.43, "c": 5.969}, "sites": [["Cs", "2d", "1/3", "2/3", 0.2633], ["Ce", "1a", 0, 0, 0], ["Cl", "6i", 0.1696, 0.8304, 0.757]], "relaxed_in": "r²SCAN+rVV10", "starting_structure": "a calculated one from the Materials Project"}, "values": {"filled_shells": {"Cs 5p": {"electrons_per_atom": 6.0, "centre_eV": -5.7, "lower_mark_eV": -5.8, "upper_mark_eV": -5.5}, "Ce 5d": {"electrons_per_atom": 2.0, "centre_eV": null, "lower_mark_eV": null, "upper_mark_eV": -1.1}, "Ce 4f": {"electrons_per_atom": 1.0, "centre_eV": -0.65, "lower_mark_eV": -1.1, "upper_mark_eV": -0.3}, "Cl 3p": {"electrons_per_atom": 5.5, "centre_eV": -0.98, "lower_mark_eV": -2.0, "upper_mark_eV": -0.2}}, "shares_within_0.3_eV_of_the_valence_band_top_percent": {"Cl 3p": 98, "Ce 4f": 1, "the rest": 1}, "shares_within_0.3_eV_of_the_conduction_band_bottom_percent": {"Ce 4f": 97, "Cl 3p": 3}, "shares_of_the_highest_filled_state_percent": {"Cl 3p": 100}, "shares_of_the_lowest_empty_state_percent": {"Ce 4f": 100}}, "ground_state": {"method": "r²SCAN+rVV10", "program": "our DFT code", "energy_above_hull_meV_per_atom": 0, "magnetic_order": "none"}, "notes_on_the_results": {"notes": ["Part of Ce 5d lies far down, among the s bands, which pull its lower mark down to −13.3 eV, and can pull its centre too, which comes out at −3.48 eV, so neither is given as a value.", "The highest energy at which Cs 5p holds most of the states is −5.60 eV, and the next band begins 3.30 eV above that."]}, "run_times": {"this_property": ["Our DFT code, r²SCAN+rVV10 single point with density of states (9 atoms, 80 k-points, 810-point k-mesh for the density of states): 21 s on 16 vCPUs (AMD EPYC)."]}}